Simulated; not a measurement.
{"formula": "La3RhAg2In3", "space_group": "P-62m", "property": "relaxed structure and formation energy", "method": {"name": "r²SCAN", "program": "dft", "known_error": "On alloys and other crystals with few anions or none in our tests, it missed measured formation enthalpies by 0.05 eV per atom and volumes by 1.5% on average. Its competing phases and elements may have used any of our builds. Put on one zero, their energies agreed within 0.13 meV per atom in nine of ten, but about one magnetic run in fifty ended in another state."}, "notes": ["A learned potential took the relaxation's first steps, and DFT finished it. No distortion of lower symmetry was looked for, except any that an order of spins or orbitals brings, so the crystal may be unstable against one.", "The hull is built from a list of measured and predicted phases of these elements, in the same method. Most of those were relaxed by a learned potential and then loosely by DFT, which in a few left the potential's cell as it was.", "In our tests the cohesive energies of 22 transition metals missed by 0.4 eV per atom on average, and a compound carries its elements' errors in proportion.", "The states at the Fermi level are averaged over about 0.1 eV.", "The formation energy is relative to double hcp La, fcc Rh, fcc Ag and tetragonal In.", "Our list of phases has no other structure of this formula, so none was compared."], "values": {"formation_energy_eV_per_atom": -0.599, "energy_above_hull_meV_per_atom": 39, "cohesive_energy_eV_per_atom": 3.95, "band_gap_eV": 0.0, "states_at_fermi_level_per_eV_per_atom": 0.83, "unenhanced_sommerfeld_coefficient_mJ_per_K2_per_mol_of_atoms": 1.95, "density_g_per_cm3": 7.93, "volume_Å3_per_atom": 25.13, "magnetic_order": "none", "dimensions_of_bonding": 3, "is_polar": false, "nearest_neighbours_Å": {"Rh–In": 2.87, "Ag–In": 2.99, "La–Rh": 3.04}, "neighbours": {"La": "1 Rh at 3.04 Å, 4 Ag at 3.24 Å and 6 In (4 at 3.47 and 2 at 3.58 Å)", "Rh": "6 In at 2.87 Å and 3 La at 3.04 Å", "Ag": "3 In at 2.99 Å and 6 La at 3.24 Å", "In": "2 Rh at 2.87 Å, 2 Ag at 2.99 Å, 2 In at 3.11 Å and 6 La (4 at 3.47 and 2 at 3.58 Å)"}, "lowest_mixture_of_other_formulas": [{"formula": "LaAgIn", "space_group": "Imm2", "share_of_atoms": 0.667, "formation_energy_eV_per_atom": -0.546, "structure_is_from": "Alexandria"}, {"formula": "LaRhIn", "space_group": "Pnma", "share_of_atoms": 0.333, "formation_energy_eV_per_atom": -0.824, "structure_is_by_analogy": true}], "energy_above_that_mixture_meV_per_atom": 39}, "structure": {"cell": {"a": 7.632, "c": 4.484}, "sites": [["La", "3f", 0.3986, 0, 0], ["Rh", "1a", 0, 0, 0], ["Ag", "2d", "1/3", "2/3", 0.5], ["In", "3g", 0.765, 0, 0.5]], "relaxed_in": "r²SCAN", "before_relaxation": {"source": "a calculated one from the Open Quantum Materials Database", "space_group": "P-62m", "cell": {"a": 7.825, "c": 4.306}, "sites": [["La", "3f", 0.4003, 0, 0], ["Rh", "1a", 0, 0, 0], ["Ag", "2d", "1/3", "2/3", 0.5], ["In", "3g", 0.7586, 0, 0.5]]}}, "notes_on_the_results": {"notes": ["No lower state came from starting with parallel or opposed spins."]}, "run_times": {"relaxation_and_ground_state": ["The learned potential PET-MAD, first guess at the structure, which DFT may not use (9 atoms): 12 s on 4 vCPUs (AMD EPYC).", "r²SCAN single point, 13 runs: from 16 s (9 atoms, 200 k-points, light settings) to 2.4 min (18 atoms, 100 k-points, spin-polarised, light settings) on 4 vCPUs (AMD EPYC), summing to 12 min.", "r²SCAN single point, 5 runs (18 atoms, spin-polarised, light settings): from 51 s (100 k-points) to 87 s (144 k-points) on 16 vCPUs (AMD EPYC), summing to 5.6 min.", "r²SCAN relaxation (9 atoms, 200 k-points, 6 steps): 40 s on 4 vCPUs (AMD EPYC).", "r²SCAN single point with band energies (9 atoms, 225 k-points, bands at 116 k-points): 15 s on 16 vCPUs (AMD EPYC).", "Together these used 2.4 vCPU-hours."]}}